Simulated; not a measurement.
{"formula": "Ba5(BO3)3F", "space_group": "Pnma", "property": "relaxed structure and formation energy", "method": {"name": "r²SCAN", "program": "dft", "known_error": "On oxides and halides in our tests, it missed measured formation enthalpies by 0.07 eV per atom and volumes by 1% on average. Its competing phases and elements may have used any of our builds. Put on one zero, their energies agreed within 0.13 meV per atom in nine of ten, but about one magnetic run in fifty ended in another state."}, "notes": ["A learned potential took the relaxation's first steps, and DFT finished it. No distortion of lower symmetry was looked for, except any that an order of spins or orbitals brings, so the crystal may be unstable against one.", "The hull is built from a list of measured and predicted phases of these elements, in the same method. Most of those were relaxed by a learned potential and then loosely by DFT, which in a few left the potential's cell as it was.", "A label such as Ba1 counts that element's sites, in the structure's order.", "The formation energy is relative to bcc Ba, α-rhombohedral B, O₂ molecules and F₂ molecules.", "Our list of phases has no other structure of this formula, so none was compared.", "The gap in r²SCAN is typically 20 to 30% too narrow, by our tests."], "structure": {"cell": {"a": 7.634, "b": 14.835, "c": 10.304}, "sites": [["Ba", "4c", 0.2125, 0.25, 0.021], ["Ba", "8d", 0.0258, 0.6103, 0.2525], ["Ba", "8d", 0.2463, 0.1194, 0.3739], ["B", "4c", 0.2212, 0.25, 0.6145], ["B", "8d", 0.1986, 0.0403, 0.0602], ["O", "4c", 0.067, 0.25, 0.5452], ["O", "4c", 0.2194, 0.25, 0.7493], ["O", "4c", 0.3801, 0.25, 0.5507], ["O", "8d", 0.0919, 0.0892, 0.1429], ["O", "8d", 0.2211, 0.0374, 0.6048], ["O", "8d", 0.2252, 0.0681, 0.9332], ["F", "4c", 0.3958, 0.25, 0.2356]], "relaxed_in": "r²SCAN", "before_relaxation": {"source": "a measured one from the Crystallography Open Database", "space_group": "Pnma", "cell": {"a": 7.608, "b": 14.83, "c": 10.287}, "sites": [["Ba", "4c", 0.2123, 0.25, 0.0207], ["Ba", "8d", 0.0262, 0.6101, 0.2517], ["Ba", "8d", 0.2441, 0.1195, 0.3737], ["B", "4c", 0.2194, 0.25, 0.6147], ["B", "8d", 0.1996, 0.0407, 0.0597], ["O", "4c", 0.0654, 0.25, 0.5461], ["O", "4c", 0.2187, 0.25, 0.7494], ["O", "4c", 0.3794, 0.25, 0.5507], ["O", "8d", 0.0919, 0.0884, 0.1428], ["O", "8d", 0.2193, 0.0373, 0.6052], ["O", "8d", 0.2265, 0.0685, 0.9336], ["F", "4c", 0.3984, 0.25, 0.2351]]}}, "values": {"formation_energy_eV_per_atom": -3.139, "energy_above_hull_meV_per_atom": 0, "cohesive_energy_eV_per_atom": 6.21, "band_gap_eV": 4.63, "gap_is_direct": true, "least_direct_gap_eV": 4.63, "density_g_per_cm3": 5.02, "volume_Å3_per_atom": 16.21, "magnetic_order": "none", "dimensions_of_bonding": 3, "is_polar": false, "nearest_neighbours_Å": {"B–O": 1.38, "Ba–F": 2.62, "Ba–O": 2.62}, "neighbours": {"Ba1": "1 F at 2.62 Å and 7 O at 2.64 to 2.85 Å [1 more F at 3.48 Å]", "Ba2": "9 O at 2.62 to 3.21 Å", "Ba3": "2 F at 2.66 and 3.49 Å and 6 O at 2.68 to 2.96 Å [1 more O at 3.63 Å]", "B1 and B2": "3 O at 1.38 to 1.39 Å", "O1, O2 and O3": "1 B at 1.38 to 1.39 Å and 5 Ba at 2.64 to 3.02 Å", "O4": "1 B at 1.38 Å and 4 Ba (3 at 2.68 to 2.85 and 1 at 3.21 Å)", "O5": "1 B at 1.38 Å and 3 Ba (1 at 2.62, 1 at 2.68 and 1 at 2.69 Å)", "O6": "1 B at 1.39 Å and 4 Ba at 2.73 to 2.86 Å", "F": "6 Ba (3 at 2.62 to 2.66 and 3 at 3.48 to 3.49 Å)"}, "shortest_distances_of_other_pairs_Å": {"Ba–B": 3.08, "Ba–Ba": 3.82}, "lowest_mixture_of_other_formulas": [{"formula": "Ba3(BO3)2", "space_group": "C2/c", "share_of_atoms": 0.917, "formation_energy_eV_per_atom": -3.026, "structure_is_from": "our own calculations"}, {"formula": "BaF2", "space_group": "Fm-3m", "share_of_atoms": 0.083, "formation_energy_eV_per_atom": -4.183, "structure_is_from": "the Materials Project"}], "energy_above_that_mixture_meV_per_atom": -16}, "measured": ["Measured at an unlisted temperature: a = 7.608 Å, b = 14.830 Å and c = 10.287 Å (Rashchenko et al., Journal of Applied Crystallography, 2013; COD 2300387). The relaxed volume is 0.5% larger. In the measured cell, the relaxed fractional coordinates put every atom within 0.02 Å of its measured place.", "Measured: optical gap 5.42 eV (orthorhombic, Sr5(BO3)3F type, single crystal, 80 K, optical absorption).", "Measured: optical gap 5.3 eV (orthorhombic, Sr5(BO3)3F type, single crystal, 300 K, optical absorption).", "Measured: volume 16.12 Å³/atom (293 K, diffraction)."], "notes_on_the_results": {"notes": ["Through its 7 O and 1 F, Ba1 shares faces with 4 Ba, edges with 6 Ba and 2 B, and corners with 4 Ba and 3 B. Through its 9 O, Ba2 shares faces with 5 Ba, edges with 4 Ba and 3 B, and corners with 5 Ba and 3 B. Through its 6 O and 2 F, Ba3 shares a face with 1 Ba, edges with 9 Ba and 2 B, and corners with 5 Ba and 2 B. Through its 3 O, B1 shares edges with 6 Ba, and corners with 3 Ba. Through its 3 O, B2 shares edges with 3 Ba, and corners with 5 Ba.", "The relaxed crystal is itself among the listed phases, and the Materials Project or the COD lists a sample in its space group.", "No moments survive from a start with parallel spins.", "The band gap is direct, at Γ."]}, "run_times": {"relaxation_and_ground_state": ["The learned potential PET-MAD, first guess at the structure, which DFT may not use (72 atoms): 19 s on 4 vCPUs (AMD EPYC).", "r²SCAN single point, 2 runs (72 atoms): 30 s (36 k-points) and 31 s (12 k-points, spin-polarised) on 16 vCPUs (AMD EPYC).", "r²SCAN relaxation (72 atoms, 12 k-points, 5 steps): 22 s on 16 vCPUs (AMD EPYC).", "r²SCAN single point with band energies, 2 runs (72 atoms, 12 k-points): 13 s (bands at 4 k-points) and 54 s (bands at 28 k-points) on 16 vCPUs (AMD EPYC).", "Together these used 41 vCPU-minutes."]}}